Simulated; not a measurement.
{"formula": "MgTe", "space_group": "P6_3/mmc", "property": "effective masses", "method": {"name": "r²SCAN+rVV10 without spin–orbit coupling or phonons, as the bare bands' conductivity masses, averaged over each edge's carriers at 300 K", "program": "The DFT code and BoltzTraP2 26.3.1", "known_error": "In our tests against HSE06 with spin–orbit coupling, r²SCAN's mean masses were 8% off for the electrons of 12 semiconductors and 13% off for the holes of nine, which were mostly too light."}, "notes": ["A carrier's mass is the harmonic mean over directions.", "The distance to the next band is the least at one k-point, among the states within 0.1 eV of the edge.", "Spin–orbit coupling on its heavy atoms can change the masses markedly.", "The remaining notes are on the crystal's structure and ground state.", "The gap in r²SCAN+rVV10 is typically 20 to 30% too narrow, by our tests.", "With spin–orbit coupling a gap in r²SCAN+rVV10 is usually too narrow, so it needn't be nearer the real one than the gap without."], "caution": "The crystal's structure or ground state is in some doubt; see the notes after the results.", "structure": {"cell": {"a": 4.192, "c": 6.837}, "sites": [["Mg", "2a", 0, 0, 0], ["Te", "2c", "1/3", "2/3", 0.25]], "relaxed_in": "r²SCAN+rVV10", "starting_structure": "a calculated one from the Open Quantum Materials Database"}, "values": {"electron_mass_mₑ": 0.3, "electron_masses_by_direction_mₑ": {"in the ab plane": 0.34, "along c": 0.24}, "electron_density_of_states_mass_mₑ": 0.48, "effective_density_of_conduction_states_at_300_K_per_cm3": 8.2e+18, "conduction_bottom_at": "K", "distance_to_the_next_conduction_band_eV": 4.47, "hole_mass_mₑ": 0.54, "hole_masses_by_direction_mₑ": {"in the ab plane": 1.7, "along c": 0.23}, "hole_density_of_states_mass_mₑ": 0.95, "effective_density_of_valence_states_at_300_K_per_cm3": 2.3e+19, "valence_top_at": "Γ", "distance_to_the_next_valence_band_eV": 0.02}, "ground_state": {"method": "r²SCAN+rVV10", "program": "dft", "energy_above_hull_meV_per_atom": 23, "magnetic_order": "none"}, "notes_on_the_results": {"notes": ["The remaining notes are on the crystal's structure and ground state.", "The crystal lies 23 meV per atom above another structure of this formula, a measured one (COD 1538744) in space group P6_3mc."]}, "run_times": {"this_property": ["r²SCAN+rVV10 single point with band energies, 6 runs (4 atoms, 144 k-points): from 5 s (bands at 56 k-points) to 21 s (bands at 320 k-points) on 4 vCPUs, summing to 67 s.", "BoltzTraP2, band interpolation and Boltzmann transport (4 atoms, 5 bands, 560 irreducible k-points): 36 s on 4 vCPUs (Intel Xeon).", "Together these used 6.9 vCPU-minutes."]}}